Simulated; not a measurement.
{"material": "amorphous Ge₃₈Sb₂₅Se₃₇", "family": "infrared chalcogenide glasses", "design": {"base": "Se", "second": "Ge", "second_percent": 38, "third": "Sb", "third_percent": 25, "fourth": null, "fourth_percent": 0}, "nominal_atomic_percent": {"Ge": 38.0, "Sb": 25.0, "Se": 37.0}, "method": "One cell of this glass, which learned potentials quenched from the melt and DFT then relaxed. One cell's values scatter about the glass's. The melts were cooled under a load, which was chosen to bring six trial glasses near their measured densities. So fast a quench leaves more disorder than a real glass has, and the composition may really crystallise or unmix. The cells were relaxed in r²SCAN+rVV10 at one k-point, without spin, first by VASP and then more tightly by our DFT code, which moved this cell's atoms by up to 0.03 Å. The density, the neighbours, the spectrum and HSE06's levels are our DFT code's, of the cells as it left them. The moduli, the formation energy and any dielectric constant are VASP's, of the cells as VASP had left them. A cell counts as relaxed if no force is over 0.15 eV/Å. A learned potential proposes how the ions follow a strain or a field, and directions in which it slides are pinned. That can leave one cell's modulus a fifth too high. The moduli are Voigt's averages, an upper bound. Neighbours are counted within 0.4 Å of the sum of their covalent radii but not across four-membered rings, and their means are over the atoms. The mean bond length averages each kind of bond's median. The formation energy is from the elements' crystals and molecules, whose runs had their own cutoff and k-meshes, with no correction. The electrons' responses are plain r²SCAN's. The spectrum is our DFT code's, of independent electrons on a 2×2×2 mesh, with the empty bands raised by HSE06's shift. Tauc's line is fitted where α is 100,000 to 400,000 per cm. The index is at 1550 nm, from that spectrum alone. The index leaves out the defects' absorption, below the Tauc gap or under 0.25 eV in r²SCAN. A nearly gapless cell's index can be a fifth from the others'. In plain r²SCAN this cell's gap is 0.28 eV at Γ, but 0.02 eV on the spectrum's mesh, so a gap at Γ overstates its band gap.", "check_against_measurements": {"summary": "Against measurements on chalcogenide films and glasses, this method's mean error, and its root-mean-square error in a change, were: density 3% low and 4% (32 cases, and 1 with no value); Young's modulus 14% low and 20% (32 cases); index 7% high and 11% (18 cases); dielectric constant κ 4% high and 24% (8 cases, and 2 with no value); Tauc gap 22% low and 29% (27 cases). Over amorphous materials of all sorts, they were 1% high and 2% for 50 bond lengths, and 1% high and 13% for 53 coordination numbers. Between like materials the Tauc gap did no better than predicting no change. There were too few cases to judge dielectric constant κ. No formation energy or thermal conductivity was compared. The check didn't have our DFT code's relaxation, spectra and levels, so the errors with those are untested.", "properties": {"density": {"bar": "met", "least_change_taken_as_resolved": "10%"}, "Young's modulus": {"bar": "missed, with an error in a change of 20%, against a bar of 13% and 44% for predicting no change", "least_change_taken_as_resolved": "22%"}, "refractive index": {"bar": "missed, with an error in a change of 11%, against a bar of 3.5% and 22% for predicting no change", "least_change_taken_as_resolved": "13%"}, "mean bond length": {"bar": "missed, with an error in a change of 2.7% among films, against a bar of 2% and 22% for predicting no change", "least_change_taken_as_resolved": "4%"}, "mean coordination number": {"bar": "missed, with an error in a change of 13% (15% among films), against a bar of 10% and 69% for predicting no change", "least_change_taken_as_resolved": "17%"}}, "failed": {"Tauc gap, between like materials": "an error in a change of 29%, against a bar of 9% and 24% for predicting no change"}}, "atoms_in_the_cell": {"Ge": 37, "Sb": 24, "Se": 36}, "density_g_per_cm3": 5.186, "youngs_modulus_gpa": null, "mean_coordination": 3.113, "mean_bond_length_angstrom": 2.583, "formation_energy_ev_per_atom": -0.043, "refractive_index": 4.131, "tauc_gap_ev": 0.587, "bulk_modulus_gpa": null, "shear_modulus_gpa": null, "hse06_gap_between_levels_at_gamma_ev": 0.426, "failures": ["It gave no response to a field. As VASP had left it, its gap in r²SCAN is under 0.25 eV, which is too narrow for a finite field."], "structure_from_the_learned_potential": {"cubic_cell_side_angstrom": 13.839, "positions_angstrom": {"Ge": [[7.412, 11.186, 6.754], [3.086, 5.599, 4.691], [7.209, 1.457, 4.683], [6.953, 2.449, 6.908], [11.353, 10.067, 7.619], [10.337, 12.147, 10.344], [13.432, 10.923, 8.591], [10.404, 10.448, 0.913], [6.489, 9.638, 4.854], [8.123, 6.914, 2.321], [5.794, 12.037, 10.129], [2.311, 11.173, 3.784], [2.237, 2.958, 12.527], [8.478, 9.748, 13.223], [10.972, 9.363, 3.296], [7.065, 10.234, 9.106], [11.466, 8.428, 5.721], [12.03, 5.794, 9.838], [8.914, 10.091, 10.768], [10.371, 3.661, 6.558], [7.07, 1.76, 1.554], [5.733, 7.697, 6.194], [10.222, 0.319, 13.528], [11.95, 13.539, 6.387], [13.613, 9.448, 2.877], [12.434, 9.238, 11.353], [11.512, 1.866, 5.321], [3.359, 12.072, 9.877], [10.755, 6.618, 13.817], [3.623, 8.463, 1.313], [3.623, 6.277, 9.907], [0.191, 13.77, 2.935], [5.39, 0.735, 7.874], [4.459, 9.951, 3.225], [6.157, 10.429, 13.607], [12.252, 3.218, 12.449], [12.291, 4.742, 7.638]], "Sb": [[5.249, 0.574, 3.105], [9.877, 12.333, 7.662], [2.423, 11.618, 12.35], [8.944, 5.459, 5.099], [12.886, 4.547, 3.542], [3.239, 10.342, 7.815], [12.54, 1.208, 9.286], [1.007, 8.667, 8.448], [4.175, 13.673, 13.523], [3.403, 2.71, 2.793], [4.048, 9.187, 12.562], [13.644, 6.224, 5.871], [6.453, 4.187, 10.363], [0.423, 13.265, 7.617], [6.594, 5.119, 6.735], [2.965, 0.816, 9.218], [4.276, 4.234, 0.496], [1.047, 8.322, 11.275], [12.904, 11.787, 11.061], [0.71, 5.505, 10.911], [1.648, 5.268, 2.433], [10.62, 8.305, 9.643], [10.463, 0.585, 3.257], [5.187, 8.401, 8.725]], "Se": [[13.772, 2.281, 4.57], [1.939, 1.448, 0.667], [6.943, 0.196, 9.551], [9.081, 2.213, 8.0], [10.697, 4.063, 10.871], [9.747, 0.479, 11.242], [6.719, 3.41, 13.742], [8.28, 13.626, 0.917], [7.84, 5.876, 8.988], [4.169, 1.607, 11.478], [13.593, 4.967, 13.325], [8.577, 13.32, 4.646], [4.948, 6.522, 1.746], [8.327, 7.378, 13.549], [5.05, 4.303, 4.435], [3.524, 7.877, 5.26], [11.041, 2.428, 0.496], [4.356, 4.235, 8.756], [0.082, 3.063, 8.198], [9.349, 7.598, 6.524], [13.679, 1.428, 11.675], [8.092, 9.307, 3.086], [11.739, 12.435, 0.332], [1.964, 4.788, 6.579], [8.527, 2.856, 3.175], [5.476, 12.67, 6.372], [12.131, 12.428, 4.239], [1.251, 7.779, 1.587], [5.203, 6.012, 11.764], [0.985, 11.27, 1.741], [2.147, 13.429, 4.461], [0.766, 9.829, 5.037], [5.487, 11.619, 1.742], [11.994, 8.829, 13.683], [6.481, 12.475, 12.369], [10.771, 6.991, 2.473]]}}, "structure_relaxed_by_dft": {"cubic_cell_side_angstrom": 13.936, "positions_angstrom": {"Ge": [[7.325, 11.362, 6.661], [3.171, 5.627, 4.697], [7.222, 1.387, 4.647], [7.039, 2.393, 6.901], [11.411, 9.977, 7.745], [10.288, 12.252, 10.39], [13.452, 10.931, 8.681], [10.386, 10.811, 1.118], [6.441, 9.679, 4.855], [8.248, 7.075, 2.442], [5.832, 12.036, 10.11], [2.297, 11.345, 3.716], [2.176, 2.904, 12.543], [8.578, 9.917, 13.337], [11.162, 9.403, 3.533], [7.118, 10.26, 9.008], [11.591, 8.288, 5.881], [12.281, 5.968, 9.914], [8.851, 10.223, 10.838], [10.504, 3.747, 6.673], [7.133, 1.833, 1.516], [5.748, 7.7, 6.171], [10.333, 0.418, 13.543], [11.998, 13.587, 6.457], [13.73, 9.48, 3.066], [12.359, 9.3, 11.573], [11.556, 1.865, 5.429], [3.395, 12.13, 9.908], [10.944, 6.852, 0.11], [3.552, 8.533, 1.33], [3.694, 6.272, 10.058], [0.163, 0.044, 2.883], [5.447, 0.708, 7.872], [4.431, 10.069, 3.19], [6.19, 10.427, 13.612], [12.413, 3.251, 12.494], [12.504, 4.757, 7.761]], "Sb": [[5.289, 0.59, 2.984], [9.953, 12.251, 7.683], [2.41, 11.722, 12.375], [8.978, 5.483, 5.224], [13.023, 4.571, 3.561], [3.198, 10.307, 7.974], [12.656, 1.184, 9.373], [0.983, 8.691, 8.692], [4.182, 13.71, 13.554], [3.557, 2.801, 2.845], [3.956, 9.266, 12.674], [13.854, 6.162, 5.915], [6.51, 4.177, 10.509], [0.385, 13.293, 7.719], [6.601, 5.075, 6.811], [3.01, 0.772, 9.189], [4.267, 4.391, 0.46], [0.922, 8.398, 11.536], [12.855, 11.834, 11.106], [0.862, 5.575, 10.989], [1.687, 5.262, 2.445], [10.51, 8.375, 9.841], [10.512, 0.653, 3.289], [5.232, 8.408, 8.756]], "Se": [[13.837, 2.247, 4.56], [2.033, 1.514, 0.678], [6.97, 0.134, 9.552], [9.194, 2.138, 7.967], [10.974, 4.092, 10.838], [9.828, 0.572, 11.265], [6.712, 3.532, 13.873], [8.343, 13.836, 0.801], [7.918, 5.759, 9.026], [4.159, 1.495, 11.509], [13.826, 4.941, 13.376], [8.584, 13.344, 4.51], [4.991, 6.657, 1.697], [8.499, 7.506, 13.759], [5.22, 4.475, 4.278], [3.464, 7.899, 5.338], [11.102, 2.538, 0.425], [4.35, 4.124, 9.02], [0.07, 2.866, 8.029], [9.403, 7.573, 6.668], [13.855, 1.422, 11.757], [8.212, 9.44, 3.257], [11.868, 12.673, 0.233], [2.107, 4.575, 6.49], [8.518, 2.909, 3.223], [5.346, 12.815, 6.309], [12.193, 12.615, 4.233], [1.238, 7.761, 1.669], [5.385, 6.129, 11.866], [0.875, 11.263, 1.735], [2.142, 13.605, 4.393], [0.854, 10.093, 5.158], [5.536, 11.632, 1.668], [12.0, 9.132, 0.053], [6.462, 12.502, 12.385], [10.883, 7.041, 2.659]]}}, "structure_as_vasp_had_left_it": {"cubic_cell_side_angstrom": 13.948, "positions_angstrom": {"Ge": [[7.331, 11.381, 6.669], [3.176, 5.634, 4.701], [7.224, 1.38, 4.65], [7.048, 2.392, 6.904], [11.422, 9.987, 7.753], [10.3, 12.26, 10.399], [13.468, 10.94, 8.688], [10.394, 10.817, 1.124], [6.45, 9.698, 4.865], [8.25, 7.071, 2.451], [5.835, 12.047, 10.121], [2.302, 11.36, 3.719], [2.183, 2.911, 12.563], [8.586, 9.924, 13.356], [11.16, 9.411, 3.536], [7.129, 10.269, 9.015], [11.597, 8.293, 5.889], [12.291, 5.971, 9.936], [8.86, 10.231, 10.854], [10.515, 3.752, 6.675], [7.143, 1.846, 1.513], [5.76, 7.707, 6.172], [10.344, 0.418, 13.551], [12.013, 13.597, 6.457], [13.739, 9.499, 3.061], [12.369, 9.306, 11.582], [11.568, 1.866, 5.431], [3.394, 12.139, 9.916], [10.955, 6.851, 0.109], [3.554, 8.544, 1.332], [3.696, 6.278, 10.064], [0.168, 0.046, 2.87], [5.446, 0.715, 7.88], [4.435, 10.078, 3.197], [6.194, 10.434, 13.623], [12.429, 3.25, 12.509], [12.512, 4.769, 7.771]], "Sb": [[5.292, 0.588, 2.971], [9.958, 12.265, 7.685], [2.402, 11.724, 12.386], [8.98, 5.487, 5.224], [13.027, 4.584, 3.564], [3.201, 10.318, 7.97], [12.659, 1.186, 9.384], [0.986, 8.691, 8.697], [4.18, 13.718, 13.575], [3.558, 2.81, 2.848], [3.959, 9.264, 12.68], [13.87, 6.177, 5.921], [6.515, 4.169, 10.525], [0.391, 13.313, 7.728], [6.598, 5.075, 6.82], [3.005, 0.775, 9.2], [4.273, 4.396, 0.455], [0.928, 8.401, 11.55], [12.874, 11.847, 11.121], [0.875, 5.57, 11.0], [1.69, 5.267, 2.444], [10.515, 8.374, 9.847], [10.518, 0.65, 3.286], [5.238, 8.414, 8.762]], "Se": [[13.848, 2.253, 4.556], [2.032, 1.513, 0.688], [6.972, 0.138, 9.563], [9.208, 2.135, 7.968], [10.986, 4.082, 10.848], [9.835, 0.57, 11.271], [6.734, 3.563, 13.891], [8.35, 13.854, 0.796], [7.927, 5.751, 9.038], [4.16, 1.496, 11.527], [13.839, 4.945, 13.393], [8.59, 13.346, 4.51], [4.993, 6.666, 1.698], [8.505, 7.51, 13.774], [5.23, 4.483, 4.28], [3.471, 7.911, 5.338], [11.114, 2.537, 0.429], [4.354, 4.125, 9.027], [0.063, 2.869, 8.029], [9.408, 7.576, 6.682], [13.869, 1.42, 11.766], [8.222, 9.443, 3.265], [11.878, 12.68, 0.231], [2.108, 4.582, 6.497], [8.529, 2.908, 3.233], [5.345, 12.827, 6.318], [12.203, 12.625, 4.23], [1.238, 7.772, 1.67], [5.391, 6.135, 11.874], [0.882, 11.285, 1.733], [2.144, 13.623, 4.393], [0.853, 10.105, 5.157], [5.54, 11.643, 1.67], [12.012, 9.137, 0.055], [6.465, 12.515, 12.4], [10.894, 7.042, 2.662]]}}, "electronic_dielectric_constant": null, "notes_on_the_results": {"why_null": "Values of youngs_modulus_gpa, bulk_modulus_gpa and shear_modulus_gpa that aren't known to be sound are left out."}, "run_times": ["melt and quench on a learned NEP in LAMMPS, and an anneal on PET-MAD-S 1.6, 6 runs (97 to 103 atoms): 874 to 1,214 s each on 4 vCPUs (AMD EPYC).", "r²SCAN+rVV10 relaxation in our DFT code, 6 runs (97 to 103 atoms): 48 to 242 s each on 8 vCPUs (AMD EPYC).", "r²SCAN optical spectrum and HSE06 levels in our DFT code, 6 runs (97 to 103 atoms): 113 to 227 s each on 16 vCPUs (AMD EPYC)."]}